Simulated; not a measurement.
{"material": "amorphous Al₇₇Y₂₃ oxide", "family": "silicate glasses and oxynitrides", "design": {"base": "Al", "second": "Y", "second_percent": 23, "third": null, "third_percent": 0, "fourth": null, "fourth_percent": 0, "nitrogen": 0}, "nominal_atomic_percent": {"Al": 30.8, "O": 60.0, "Y": 9.2}, "method": "One cell of this glass, which learned potentials quenched from the melt and DFT then relaxed. One cell's values scatter about the glass's. Springs kept the hot anions from pairing. So fast a quench leaves more disorder than a real glass has, and the composition may really crystallise or unmix. VASP then calculated the cells in r²SCAN+rVV10 at one k-point, without spin. A cell counts as relaxed if no force is over 0.15 eV/Å. A learned potential proposes how the ions follow a strain or a field, and directions in which it slides are pinned. That can leave one cell's modulus a fifth too high. The moduli are Voigt's averages, an upper bound. Neighbours are counted within 1.32 times the cation's usual distance to its three nearest anions, and their means are over the cations. The mean bond length averages each kind of bond's median. The formation energy is from the elements' crystals and molecules, whose runs had their own cutoff and k-meshes, with no correction. The electrons' responses are plain r²SCAN's. The spectrum is of independent electrons on a finer mesh, with the empty bands raised by HSE06's shift. Tauc's line is fitted where α is 30,000 to 200,000 per cm, and no gap is given where it ends well below the cells' lowest transitions. The index is at 633 nm, from ε∞ in a finite field, with that spectrum's dispersion.", "check_against_measurements": {"summary": "Against measurements on dense films and bulk glasses of oxides and oxynitrides, this method's mean error, and its root-mean-square error in a change, were: density 1% low and 5% (45 cases); Young's modulus 18% low and 21% (29 cases); index 1% high and 3% (34 cases); dielectric constant κ 3% low and 37% (76 cases); Tauc gap 13% low and 23% (31 cases, and 1 with no value). Over amorphous materials of all sorts, they were 1% high and 2% for 50 bond lengths, and 1% high and 13% for 53 coordination numbers. No formation energy or thermal conductivity was compared.", "properties": {"density": {"bar": "met", "least_change_taken_as_resolved": "12%"}, "Young's modulus": {"bar": "missed, with an error in a change of 21% (23% among films), against a bar of 11% and 64% for predicting no change", "least_change_taken_as_resolved": "26%"}, "refractive index": {"bar": "missed, with an error in a change of 4.1% among films, against a bar of 3.5% and 19% for predicting no change", "least_change_taken_as_resolved": "7%"}, "dielectric constant κ": {"bar": "missed, with an error in a change of 37% (45% among films), against a bar of 15% and 90% for predicting no change", "least_change_taken_as_resolved": "45%"}, "Tauc gap": {"bar": "missed, with an error in a change of 23%, against a bar of 9% and 39% for predicting no change", "least_change_taken_as_resolved": "26%"}, "mean bond length": {"bar": "missed, with an error in a change of 2.7% among films, against a bar of 2% and 22% for predicting no change", "least_change_taken_as_resolved": "4%"}, "mean coordination number": {"bar": "missed, with an error in a change of 13% (15% among films), against a bar of 10% and 69% for predicting no change", "least_change_taken_as_resolved": "17%"}}}, "atoms_in_the_cell": {"Al": 30, "O": 60, "Y": 10}, "density_g_per_cm3": 3.831, "youngs_modulus_gpa": 137.568, "mean_coordination": 5.075, "mean_bond_length_angstrom": 1.976, "formation_energy_ev_per_atom": -3.403, "static_dielectric_constant": 11.264, "refractive_index": 1.773, "tauc_gap_ev": 5.903, "bulk_modulus_gpa": 95.066, "shear_modulus_gpa": 54.642, "electronic_dielectric_constant": 3.085, "hse06_gap_between_levels_at_gamma_ev": 5.615, "failures": [], "structure_from_the_learned_potential": {"cubic_cell_side_angstrom": 10.493, "positions_angstrom": {"Al": [[10.236, 4.515, 8.354], [10.438, 9.839, 3.948], [0.949, 6.551, 4.912], [5.058, 1.13, 0.948], [4.036, 2.164, 5.876], [10.055, 10.24, 0.689], [4.292, 9.124, 10.346], [6.954, 6.875, 8.538], [0.398, 7.144, 10.202], [8.232, 7.494, 1.011], [6.925, 9.803, 0.84], [2.451, 6.467, 1.804], [7.93, 3.485, 6.119], [6.44, 6.403, 4.917], [5.221, 2.599, 3.584], [3.093, 8.616, 3.915], [3.63, 3.58, 0.886], [7.19, 4.836, 2.408], [8.884, 1.815, 9.182], [5.413, 4.613, 7.022], [8.825, 0.478, 5.943], [3.425, 6.279, 9.648], [7.562, 8.584, 6.636], [9.071, 5.933, 6.043], [9.934, 6.737, 2.969], [2.435, 4.942, 7.127], [1.645, 9.737, 9.003], [5.367, 6.828, 1.685], [1.511, 0.509, 6.487], [0.136, 8.357, 7.178]], "O": [[3.332, 4.948, 2.01], [0.197, 6.725, 6.577], [1.851, 4.943, 5.448], [3.829, 3.831, 7.176], [3.842, 10.287, 1.147], [5.795, 6.034, 3.342], [9.155, 3.538, 9.3], [4.461, 9.031, 4.896], [0.195, 2.804, 2.878], [9.901, 5.591, 4.475], [8.551, 10.41, 4.149], [8.72, 1.371, 7.526], [7.234, 1.805, 9.734], [6.017, 5.215, 1.09], [10.057, 7.498, 1.228], [6.452, 3.133, 6.985], [3.697, 7.508, 2.563], [2.093, 6.954, 0.189], [8.285, 6.304, 2.425], [8.182, 6.923, 7.247], [0.084, 5.515, 9.741], [4.624, 7.351, 0.033], [4.331, 3.566, 4.727], [1.678, 9.25, 6.844], [1.428, 0.856, 8.246], [2.065, 2.655, 0.535], [6.571, 8.243, 1.655], [2.556, 7.339, 5.028], [6.537, 0.626, 1.965], [9.795, 1.41, 0.131], [7.8, 6.728, 10.025], [5.039, 6.061, 5.972], [0.385, 8.381, 8.936], [0.122, 0.565, 5.388], [8.36, 3.8, 1.402], [1.2, 6.19, 2.95], [9.229, 9.279, 6.723], [6.048, 5.374, 8.462], [7.037, 10.324, 6.264], [10.295, 0.154, 2.362], [1.897, 9.835, 3.614], [3.309, 9.148, 8.929], [2.987, 6.42, 7.936], [8.738, 2.375, 5.053], [4.76, 2.445, 10.273], [4.211, 2.277, 2.166], [6.758, 3.305, 3.251], [10.36, 8.063, 4.124], [1.244, 10.024, 0.229], [7.497, 5.107, 5.433], [5.151, 1.247, 4.687], [1.309, 3.875, 7.943], [5.749, 10.144, 10.081], [6.135, 8.304, 7.812], [8.538, 9.368, 0.439], [7.137, 7.96, 5.025], [9.406, 4.324, 6.805], [3.482, 4.586, 9.9], [4.228, 1.24, 7.404], [2.282, 1.885, 5.672]], "Y": [[6.323, 9.92, 4.183], [6.93, 3.987, 10.035], [3.901, 8.178, 6.869], [2.008, 0.815, 1.938], [0.444, 3.159, 4.986], [3.668, 5.485, 4.169], [8.56, 1.881, 2.852], [10.469, 3.601, 0.753], [2.92, 2.487, 8.811], [6.247, 0.893, 8.019]]}}, "structure_relaxed_by_dft": {"cubic_cell_side_angstrom": 10.484, "positions_angstrom": {"Al": [[10.225, 4.511, 8.344], [10.433, 9.829, 3.951], [0.948, 6.541, 4.904], [5.052, 1.128, 0.945], [4.037, 2.175, 5.876], [10.047, 10.223, 0.689], [4.275, 9.114, 10.356], [6.946, 6.874, 8.535], [0.393, 7.142, 10.193], [8.224, 7.488, 1.008], [6.92, 9.793, 0.837], [2.447, 6.465, 1.798], [7.914, 3.486, 6.099], [6.428, 6.403, 4.907], [5.223, 2.6, 3.581], [3.087, 8.617, 3.908], [3.639, 3.585, 0.874], [7.189, 4.826, 2.41], [8.887, 1.802, 9.179], [5.405, 4.614, 7.015], [8.816, 0.478, 5.939], [3.417, 6.273, 9.629], [7.552, 8.582, 6.628], [9.059, 5.928, 6.036], [9.923, 6.729, 2.967], [2.432, 4.935, 7.117], [1.639, 9.73, 8.995], [5.36, 6.813, 1.681], [1.513, 0.512, 6.482], [0.133, 8.345, 7.17]], "O": [[3.341, 4.954, 1.997], [0.196, 6.711, 6.573], [1.852, 4.938, 5.437], [3.827, 3.823, 7.162], [3.829, 10.283, 1.163], [5.787, 6.032, 3.334], [9.163, 3.523, 9.295], [4.461, 9.021, 4.89], [0.232, 2.766, 2.871], [9.892, 5.581, 4.47], [8.548, 10.398, 4.148], [8.715, 1.353, 7.526], [7.236, 1.795, 9.737], [6.011, 5.195, 1.089], [10.048, 7.495, 1.231], [6.44, 3.134, 6.972], [3.691, 7.509, 2.559], [2.086, 6.94, 0.182], [8.276, 6.299, 2.423], [8.166, 6.919, 7.234], [0.077, 5.515, 9.729], [4.613, 7.338, 0.035], [4.33, 3.571, 4.717], [1.672, 9.244, 6.846], [1.417, 0.859, 8.241], [2.072, 2.653, 0.531], [6.566, 8.229, 1.647], [2.546, 7.342, 5.022], [6.534, 0.622, 1.966], [9.789, 1.406, 0.148], [7.802, 6.714, 10.013], [5.031, 6.06, 5.966], [0.374, 8.377, 8.927], [0.123, 0.566, 5.386], [8.368, 3.793, 1.412], [1.194, 6.182, 2.942], [9.218, 9.266, 6.715], [6.04, 5.372, 8.457], [7.029, 10.319, 6.255], [10.275, 0.136, 2.361], [1.887, 9.838, 3.626], [3.302, 9.141, 8.931], [2.982, 6.419, 7.919], [8.736, 2.369, 5.049], [4.76, 2.442, 10.256], [4.219, 2.287, 2.158], [6.765, 3.302, 3.264], [10.348, 8.053, 4.126], [1.243, 10.008, 0.231], [7.488, 5.107, 5.416], [5.146, 1.252, 4.685], [1.304, 3.873, 7.928], [5.729, 10.139, 10.085], [6.132, 8.308, 7.811], [8.532, 9.352, 0.434], [7.13, 7.958, 5.016], [9.379, 4.321, 6.805], [3.474, 4.58, 9.875], [4.223, 1.228, 7.396], [2.281, 1.892, 5.674]], "Y": [[6.318, 9.917, 4.17], [6.933, 3.982, 10.02], [3.897, 8.184, 6.864], [1.986, 0.841, 1.95], [0.449, 3.149, 4.981], [3.661, 5.489, 4.162], [8.566, 1.869, 2.84], [10.476, 3.602, 0.753], [2.915, 2.483, 8.806], [6.24, 0.882, 8.02]]}}, "run_times": ["melt and quench on the learned potential PET-MAD-S 1.6, 6 runs (100 atoms): 2,880 to 4,367 s each on 4 vCPUs (AMD EPYC, Intel Xeon).", "r²SCAN+rVV10 relaxation in VASP, 6 runs (100 atoms): 228 to 473 s each on 16 vCPUs (AMD EPYC, Intel Xeon).", "r²SCAN response to a field in VASP, 4 runs (100 atoms): 593 to 1,290 s each on 16 vCPUs (AMD EPYC, Intel Xeon).", "r²SCAN+rVV10 force constants in VASP, 4 runs (100 atoms): 442 to 588 s each on 16 vCPUs (AMD EPYC, Intel Xeon).", "r²SCAN+rVV10 elastic constants in VASP, 6 runs (100 atoms): 570 to 870 s each on 16 vCPUs (AMD EPYC, Intel Xeon).", "HSE06 levels in VASP, 4 runs (100 atoms): 105 to 214 s each on 16 vCPUs (AMD EPYC, Intel Xeon).", "r²SCAN optical spectrum in VASP, 4 runs (100 atoms): 358 to 546 s each on 16 vCPUs (AMD EPYC, Intel Xeon)."]}